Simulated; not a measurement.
{"material": "amorphous Ta₅₀Ba₃₀Al₂₀ oxide", "nominal_atomic_percent": {"Al": 7.02, "Ba": 10.53, "O": 64.91, "Ta": 17.54}, "how_its_cells_were_made": "The learned potential PET-MAD-S 1.6 cooled 6 melts of about 98 atoms (starting temperature 4300 to 4500 K) at 95 to 99 K/ps, with its pressure corrected to DFT's, to 45% of their starting temperature, and then to 300 K in a few ps. VASP, in r²SCAN+rVV10 without spin, then relaxed each glass's atoms and volume at 0 K. Springs kept the hot anions from pairing. So fast a quench leaves more disorder than a real glass has, and the composition may really crystallise or unmix.", "cell": "Number 3 of 6. One cell's values scatter about the glass's.", "atoms_in_the_cell": {"Al": 7, "Ba": 10, "O": 63, "Ta": 17}, "structure": {"method": "A learned potential's quench, last relaxed in r²SCAN+rVV10 by our DFT code.", "cubic_cell_side_angstrom": 11.218, "positions_angstrom": {"Al": [[3.54, 4.65, 7.07], [4.91, 3.29, 4.72], [10.54, 6.98, 1.85], [4.72, 7.51, 6.94], [7.53, 10.54, 10.32], [8.21, 1.72, 1.0], [0.24, 4.6, 2.56]], "Ba": [[8.76, 2.72, 4.85], [3.85, 0.47, 6.38], [9.67, 4.69, 9.96], [9.05, 10.54, 3.16], [5.05, 5.94, 10.21], [7.72, 9.19, 6.79], [7.16, 8.01, 1.47], [3.01, 10.29, 1.65], [2.81, 6.47, 4.14], [1.52, 8.06, 7.71]], "O": [[9.8, 0.97, 1.1], [5.43, 2.13, 9.08], [4.79, 3.47, 6.64], [7.76, 1.97, 7.65], [4.29, 8.0, 8.57], [6.77, 10.55, 4.72], [5.52, 3.24, 3.0], [0.12, 0.6, 4.02], [1.38, 1.41, 6.03], [6.97, 4.5, 9.0], [4.33, 11.11, 10.69], [0.26, 5.55, 1.09], [1.75, 4.21, 3.33], [10.86, 2.97, 2.54], [9.48, 7.08, 0.39], [0.17, 9.64, 9.82], [9.44, 0.41, 6.12], [1.65, 1.96, 8.61], [8.29, 3.49, 0.96], [8.8, 9.66, 11.2], [2.11, 4.1, 6.31], [10.13, 2.8, 7.56], [4.28, 10.91, 3.91], [3.26, 2.43, 10.79], [1.75, 1.52, 2.32], [6.28, 10.18, 2.4], [10.24, 9.27, 5.28], [0.59, 7.02, 5.52], [4.88, 1.15, 1.64], [5.88, 1.78, 4.95], [9.64, 8.09, 2.93], [3.55, 4.36, 8.79], [0.03, 3.27, 5.2], [0.4, 7.08, 9.97], [6.65, 7.67, 4.22], [10.61, 5.91, 3.37], [2.63, 10.42, 8.79], [0.87, 7.94, 1.57], [8.31, 10.81, 8.75], [3.06, 8.0, 10.99], [6.25, 9.29, 10.29], [10.46, 1.11, 9.59], [0.81, 4.35, 8.62], [6.28, 6.81, 6.78], [3.46, 6.35, 6.7], [3.3, 2.46, 4.48], [7.25, 4.29, 6.22], [0.56, 3.16, 11.09], [8.78, 6.65, 5.63], [5.75, 3.36, 0.35], [5.12, 5.15, 4.72], [2.53, 5.21, 11.03], [4.58, 8.81, 5.79], [7.62, 4.96, 3.51], [7.6, 1.44, 2.64], [6.09, 5.8, 1.3], [7.13, 0.89, 11.06], [1.7, 9.86, 5.73], [0.01, 11.03, 7.65], [1.25, 0.4, 0.03], [9.15, 7.91, 8.8], [4.26, 8.3, 2.88], [5.46, 10.52, 8.01]], "Ta": [[9.96, 8.44, 10.29], [0.29, 1.77, 1.09], [5.83, 0.78, 3.27], [2.14, 3.67, 9.88], [4.59, 9.75, 9.36], [9.41, 0.95, 7.98], [1.47, 2.42, 4.06], [0.2, 10.87, 5.67], [5.39, 9.2, 4.08], [5.03, 1.73, 10.96], [6.71, 4.19, 1.91], [6.42, 3.24, 7.82], [10.21, 7.36, 4.71], [6.86, 5.86, 5.15], [0.74, 3.04, 7.04], [1.01, 0.13, 9.38], [1.62, 6.9, 0.13]]}}, "density": {"method": "The volume that VASP's r²SCAN+rVV10 gave after the learned potential's quench.", "known_error": "It was 4% from the measured density (root mean square) in 45 oxide glasses and dense films.", "g_per_cm3": 6.64}, "thermal_conductivity": {"method": "Calculated by the harmonic theory of Allen and Feldman, in r²SCAN+rVV10 without spin, by our plane-wave PAW DFT code. That relaxed the cell's atoms again at its volume, to 0.003 eV/Å, and found its force constants by perturbation theory, at 500 eV and Γ. They were interpolated to 4×4×4 wavevectors, with the long-ranged forces of the Born charges. A mode's diffusivity sums its couplings to the others by the heat flux, and we gave that sum's delta function a Gaussian's standard deviation of 1.1 meV, which is four spacings of the lower half of the modes. The modes have Bose–Einstein statistics, and the structure is frozen at every temperature. Anharmonicity, the long free paths of sound waves, any electrons' heat and a film's interfaces are left out.", "known_error": "It usually reads low, and it failed its check on films. For about 55 bulk oxide glasses at room temperature, it gave a median 0.8 of the measured value, and 0.65 to 1.1 for eight in ten. About a quarter of those were measured as diffusivities, which we multiplied by our own heat capacities. For 19 oxide and nitride films the median was 0.8 too, but that range was 0.5 to 1.6, and it predicted the changes between one laboratory's films no better than assuming none. In–Zn and In–Ga–Zn oxides read 0.45 to 0.75, and no oxide of Hf or Zr could be checked. Other temperatures are nearly unchecked, and the cold values can be much lower still, as Si₃N₄'s was at 100 K.", "at_300_k_w_per_m_k": 0.607, "along_x_y_and_z_at_300_k_w_per_m_k": [0.546, 0.634, 0.64], "by_temperature_w_per_m_k": {"100 K": 0.323, "150 K": 0.427, "200 K": 0.505, "250 K": 0.563, "300 K": 0.607, "400 K": 0.663, "500 K": 0.697, "600 K": 0.717}}, "dielectric_response": {"method": "Perturbation theory in r²SCAN+rVV10 by our DFT code, on a shifted 2×2×2 mesh, with the ions' part from the harmonic modes at Γ. One soft mode can dominate that part in a cell.", "known_error": "These weren't themselves checked against measurements. In 356 oxide cells both constants were a median 2% above those of a method in VASP, whose static constant erred by about 25% against measured oxides. That one was 1.6 to 1.8 times too high for five of nine films with much La or Zr, and only 0.4 to 0.6 of the four highest measured constants, those of Nb₂O₅, SrTa₂O₆, LaLuO₃ and a bismuth borate.", "electronic_dielectric_constant": 3.76, "static_dielectric_constant": 19.1, "mean_born_charges_e": {"Al": 2.92, "Ba": 2.81, "O": -2.29, "Ta": 5.64}}, "run_times": ["r²SCAN+rVV10 relaxation, perturbation theory with a field and Allen–Feldman sums in our DFT code (97 atoms): 597 s on 16 vCPUs (AMD EPYC)."]}